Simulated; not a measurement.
{"title": "Sb dissolved in Au", "series": ["Guests in Au, on the host's site", "Sb in elemental metals, on the host's site"], "method": "Plane-wave PAW DFT in our DFT code, in a neutral periodic cell of the ideal crystal, of fixed size, at 0 K, with no zero-point energy or spin–orbit coupling. The learned potential PET-MAD-S 1.6 proposed starting structures, and gives none of the values. r²SCAN relaxed them with quicker settings: a 2×2×2 k-mesh, a smearing of 0.2 eV, coarser grids, larger cores for a host's late metals, and plane waves that fade out around 390 eV. r²SCAN's energies are single points at those structures, on a 6×6×6 mesh (interpolated from a coarser one) with that cutoff at 450 eV and a search for lower electronic and magnetic states, and are extrapolated from a smearing of 0.1 eV to none. PBEsol, RPBE and optB86b-vdW gave single points on the coarse mesh, with spin only where r²SCAN has moments and with those structures stretched to each one's own lattice, and take r²SCAN's correction for the mesh.", "definitions": "A solution energy is that of putting one guest atom in the crystal, and is positive where that costs energy. The guest comes from rhombohedral Sb. A removed host atom joins the host. A relaxation volume is by how much the defect would swell a free crystal, from the cell's pressure. The strain energy is roughly what that swelling would take off the solution energy, and hasn't been taken off. A route's highest saddle includes the making of any vacancy, and so is its activation energy in equilibrium, along its easiest direction. Routes and sites that aren't listed aren't compared, and may be lower.", "known_errors": "These solution energies haven't been checked against measurements. In metals, solutes' activation energies by vacancies were on average 6% off the measured ones, and their differences 74%. That misses our mark for the differences. In tests, a final mesh 1.6 times as dense moved 9 solution energies by 0.03 eV on average (0.9% of their size, and 0.06 eV at most). Cells of twice the size moved 15 solution energies by 0.05 eV on average (1.4% of their size, and 0.19 eV at most). VASP in our DFT code's place moved 9 solution energies by 0.01 eV on average (0.3% of their size, and 0.03 eV at most).", "host": {"name": "Au", "structure": "face-centred cubic", "space_group": "Fm-3m (225)", "r²SCAN lattice constants, Å": [4.125, 4.125, 4.125], "r²SCAN bulk modulus, GPa": 154, "supercell": "108 sites, at least 12.37 Å from their images"}, "sites": {"on the Au site": {"solution energy, eV": {"r²SCAN": 0.6, "PBEsol": 0.14, "RPBE": 0.43, "optB86b-vdW": 0.34}, "agreement": "r²SCAN, PBEsol, RPBE and optB86b-vdW put it from 0.14 to 0.60 eV, a spread of 77% of r²SCAN's value.", "in r²SCAN": {"guest's nearest atoms' distances, Å": {"Au": [2.96, 2.96, 2.96, 2.96, 2.96, 2.96, 2.96, 2.96, 2.96, 2.96, 2.96, 2.96]}, "guest's Bader charge, e": 0.67, "guest's Bader volume, Å³": 18.2, "guest's moment, μB": 0.0, "relaxation volume, Å³": 7.2, "those distances in the perfect crystal, Å": {"Au": [2.92, 2.92, 2.92, 2.92, 2.92, 2.92, 2.92, 2.92, 2.92, 2.92, 2.92, 2.92]}, "guest's distance from the site, Å": 0.0, "largest move of a host atom, Å": 0.05, "strain energy of the fixed cell, eV": 0.01, "atoms around the guest (x y z from it, Å)": "Au -2.09 -2.09 0.00; Au -2.09 0.00 -2.10; Au -2.09 0.00 2.10; Au -2.09 2.10 0.00; Au 0.00 -2.09 2.10; Au 2.10 -2.09 0.00; Au 0.00 -2.10 -2.10; Au 2.10 0.00 -2.09; Au 2.10 0.00 2.10; Au 0.00 2.10 -2.09; Au 2.10 2.10 0.00; Au 0.00 2.10 2.10"}}}, "compared": {"each route's highest saddle over the guest on its lowest site, eV": {"by vacancies": {"r²SCAN": 0.77, "PBEsol": 1.19, "RPBE": 0.64, "optB86b-vdW": 1.06}}}, "run_times": ["r²SCAN relaxation of the perfect supercell, in our DFT code (108 atoms): 112 s on 16 vCPUs (AMD EPYC).", "r²SCAN single points at the full cutoff, on the fine mesh with a search for lower electronic states, and on the coarse mesh, in our DFT code, 2 runs (108 atoms): 39 s each on one H100.", "single points in PBEsol, RPBE, optB86b-vdW, in our DFT code, 2 runs (108 atoms): 11 to 16 s each on one H100.", "relaxations of a reference crystal or molecule in each functional, in our DFT code, 4 runs (1 to 6 atoms): 12 to 57 s each on 8 vCPUs (AMD EPYC, Intel Xeon).", "a search for single sites' forms with the learned potential PET-MAD-S 1.6, which only proposes structures (108 atoms): 117 s on 4 vCPUs (Intel Xeon).", "r²SCAN relaxations of one site, in our DFT code (108 atoms): 128 s on 8 vCPUs (AMD EPYC 9755)."]}